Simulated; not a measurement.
{"formula": "Gd2SCl4", "space_group": "C2/c", "property": "electric field gradients and quadrupole couplings", "method": {"name": "r²SCAN", "program": "dft", "known_error": "In our tests on 74 crystals, none a known magnet or with a U, 83 quadrupole couplings lay typically 10% from the measured ones, but small ones can be far off, and in four salts with nearly degenerate d orbitals Fe's Mössbauer splittings were mostly 1.6 to 3 times too large."}, "notes": ["The gradients are for atoms at rest. Vzz is the tensor's principal value of largest size. A coupling is the size of eQVzz/h, for the isotope's tabulated quadrupole moment Q (Stone, IAEA, INDC(NDS)-0833, 2021). A site's number counts its element's sites in the structure's order.", "Spin–orbit coupling is left out, which can move the gradients at and beside Gd. In our tests it moved some heavy elements' by next to nothing, and Bi's in Bi₂Se₃ by over half.", "The gradient at Gd is less sure than the known error says: in our tests on three metals, Gd's was 0.4 to 1.6 times the measured one.", "The gradients are those of the magnetic state, whose order, uneven filling of the orbitals or slight distortion can give a site a gradient or an asymmetry that the structure's symmetry forbids. Where it makes a site's atoms differ, the largest is given. An NQR line leaves out the hyperfine field of that order, which would split it.", "The remaining notes are on the crystal's structure and ground state.", "The gap of a halide in r²SCAN is typically 25 to 35% too narrow, by our tests.", "r²SCAN can choose the wrong magnetic order, or give one to a crystal that really has none."], "caution": "Some of these results are doubtful; see the notes after them.", "structure": {"cell": {"a": 15.255, "b": 6.374, "c": 6.949, "beta": 98.03}, "sites": [["Gd", "8f", 0.1076, 0.2055, 0.0777], ["S", "4e", 0, 0.9358, 0.25], ["Cl", "8f", 0.0899, 0.3992, 0.4222], ["Cl", "8f", 0.2191, 0.0809, 0.8192]], "relaxed_in": "r²SCAN", "starting_structure": "a calculated one from the Materials Project"}, "values": {"sites": {"Gd": {"Vzz_1e21_V_per_m2": 10.2, "asymmetry": 0.82, "isotope": "155Gd", "quadrupole_coupling_size_MHz": 314, "highest_NQR_line_MHz": 173}, "S": {"Vzz_1e21_V_per_m2": 1.74, "asymmetry": 0.24, "isotope": "33S", "quadrupole_coupling_size_MHz": 2.93, "highest_NQR_line_MHz": 1.48}, "Cl1": {"Vzz_1e21_V_per_m2": 6.29, "asymmetry": 0.74, "Vzz_axis": "at 16° to its shortest bond (to Gd)", "isotope": "35Cl", "quadrupole_coupling_size_MHz": 12.4, "highest_NQR_line_MHz": 6.75}, "Cl2": {"Vzz_1e21_V_per_m2": -7.4, "asymmetry": 0.49, "Vzz_axis": "at 86° to its shortest bond (to Gd)", "isotope": "35Cl", "quadrupole_coupling_size_MHz": 14.6, "highest_NQR_line_MHz": 7.59}}}, "ground_state": {"method": "r²SCAN", "program": "dft", "energy_above_hull_meV_per_atom": 2, "magnetic_order": "antiferromagnetic", "kind_of_order_is_decided_in_this_method": false}, "notes_on_the_results": {"notes": ["By Löwdin's projections, Cl1's p orbital along the axis of Vzz holds 1.74 electrons, and the two across it 1.86 each on average; Cl2's p orbital along the axis of Vzz holds 1.90 electrons, and the two across it 1.78 each on average. These counts move charge from anions to cations, so they compare only between sites with like neighbours, and to about 0.03 electron. In our tests an imbalance of under 0.2 electron followed the gradient poorly.", "Where the asymmetry is near 1, Vzz's sign and axis say little.", "The remaining notes are on the crystal's structure and ground state.", "Learned potentials relaxed some other structures of this formula and put them higher, and DFT didn't calculate them, so one may still be lower.", "The magnetic order is undecided, since the lowest states are too close to rank with confidence."]}, "run_times": {"this_property": ["r²SCAN single point with electric field gradients (14 atoms, 120 k-points, spin-polarised): 67 s on 16 vCPUs (AMD EPYC).", "r²SCAN single point (14 atoms, 120 k-points, spin-polarised): 55 s on 16 vCPUs (AMD EPYC).", "Together these used 33 vCPU-minutes."]}}